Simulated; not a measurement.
{"formula": "U2H2I3Br", "space_group": "P3m1", "property": "effective masses", "method": {"name": "r²SCAN+rVV10 without spin–orbit coupling or phonons, as the bare bands' conductivity masses, averaged over each edge's carriers at 300 K", "program": "The DFT code and BoltzTraP2 26.3.1", "known_error": "We have no test on magnets or on bands as narrow as its holes', whose masses depend strongly on the functional, and whose real carriers often hop as small polarons."}, "notes": ["A carrier's mass is the harmonic mean over directions.", "The distance to the next band is the least at one k-point, among the states within 0.1 eV of the edge.", "The masses are averaged over magnetic domains.", "A density-of-states mass is that of one band with both spins which would hold as many carriers.", "The moments are held in their order, which a real crystal may have lost at 300 K. Another order, even of nearly the same energy, can halve or double a heavy mass.", "Values are capped at 50 mₑ. A heavier mass is only rough, and the interpolation's noise can make it far too light.", "In reality an actinide's 5f bands are much changed by spin–orbit coupling and by correlation, which are left out, so the figures for any edge that is made of them are only a rough guide.", "The remaining notes are on the crystal's structure and ground state.", "A partly filled 5f shell has several states in r²SCAN, and a calculation can end in one that is up to 0.1 eV per atom above the lowest, with another gap and another ranking of the magnetic orders.", "The ground state's moments on uranium are the spins alone, without the orbital moments that spin–orbit coupling brings. The real moments on uranium, and their order, may be quite different, or they may vanish.", "r²SCAN puts the filled 5f levels of uranium too high and the empty ones too low, so the real gap may be much wider than r²SCAN's, as it was by 1.5 to 2 eV in our tests of three dioxides.", "r²SCAN+rVV10 can choose the wrong magnetic order, or give one to a crystal that really has none."], "caution": "Some of these results are doubtful; see the notes after them.", "structure": {"cell": {"a": 4.067, "c": 15.169}, "sites": [["U", "1a", 0, 0, 0], ["U", "1a", 0, 0, 0.4854], ["H", "1b", "1/3", "2/3", 0.4876], ["H", "1c", "2/3", "1/3", 0.9999], ["I", "1b", "1/3", "2/3", 0.1441], ["I", "1b", "1/3", "2/3", 0.8559], ["I", "1c", "2/3", "1/3", 0.6294], ["Br", "1c", "2/3", "1/3", 0.3587]], "relaxed_in": "r²SCAN+rVV10", "starting_structure": "a calculated one from the Open Quantum Materials Database"}, "values": {"electron_mass_mₑ": 1.2, "electron_masses_by_direction_mₑ": {"in the ab plane": 0.82, "along c": 8.5}, "electron_density_of_states_mass_mₑ": 1.2, "effective_density_of_conduction_states_at_300_K_per_cm3": 3.4e+19, "distance_to_the_next_conduction_band_of_its_spin_eV": 0.09, "distance_to_the_conduction_bottom_of_the_other_spin_eV": 0.0, "hole_mass_mₑ": 9.6, "hole_masses_by_direction_mₑ": {"in the ab plane": 6.4, "along c": "over 50"}, "hole_density_of_states_mass_mₑ": 6.8, "effective_density_of_valence_states_at_300_K_per_cm3": 4.4e+20, "distance_to_the_next_valence_band_of_its_spin_eV": 0.08, "distance_to_the_valence_top_of_the_other_spin_eV": 0.0}, "ground_state": {"method": "r²SCAN+rVV10", "program": "dft", "energy_above_hull_meV_per_atom": 1, "magnetic_order": "ferrimagnetic"}, "notes_on_the_results": {"notes": ["Holes: 6.38 mₑ in the ab plane and 12000 along c, with a harmonic mean of 9.57. Their density-of-states mass, that of one band with both spins which would hold as many carriers as all their valleys do, is 6.77 mₑ. At the edge's own wavevector, the next band of its spin lies 0.11 eV lower. Among the states within 0.1 eV of the edge, that vertical distance falls to about 0.08 eV. The other spin's edge lies at about the same level.", "The gap of these bands, 0.79 eV, is well under HSE06's, 1.92, so their edges may be other states than the real ones, or have other shapes.", "The magnetic cell is twice as large as the crystal's primitive cell. That folds the bands, so the next band can be the same one, brought from another wavevector.", "The remaining notes are on the crystal's structure and ground state.", "Its opposed U moments are equal, as in an antiferromagnet, and it counts as ferrimagnetic only because the cell that was calculated lacks the symmetry that relates their sites in the structure that is given.", "In its magnetic order, a distortion shifts atoms by up to 0.02 Å, which is averaged out in the structure that is given."]}, "run_times": {"this_property": ["r²SCAN+rVV10 single point with band energies, 5 runs (16 atoms, 288 k-points, spin-polarised): from 11 min (bands at 104 k-points) to 33 min (bands at 320 k-points) on 16 vCPUs (Intel Xeon), summing to 95 min.", "BoltzTraP2, band interpolation and Boltzmann transport (16 atoms, 20 bands, 232 irreducible k-points): 6 s on 4 vCPUs (AMD EPYC).", "Together these used 25 vCPU-hours."]}}